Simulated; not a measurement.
{"formula": "Zr3Fe8Ga", "space_group": "P3m1", "property": "magnetocrystalline anisotropy and orbital moments", "method": {"name": "r²SCAN with spin–orbit coupling, in the projected form, by second variation, summed by tetrahedra, without the spins' canting", "program": "dft", "known_error": "On 20 ferromagnetic metals in our tests, given their measured structures and orders, it had the measured easy direction for 16 and the anisotropy constant within a factor of two for 10, but another order can reverse its sign. r²SCAN has no unique form for spins that can tilt. On 60 random magnets with small cells, in the DFT code but with smearing, older PAW data and coarser k-meshes, the spin–orbit part in its multicollinear form, which we trust less, differed from the projected form's by a median of 21%, and had the other sign for 6."}, "notes": ["The anisotropy is for 0 K, and includes the dipolar energy. We haven't tested the orbital moments against measurements.", "An element's sites are numbered as they come in the structure.", "The remaining notes are on the crystal's structure and ground state.", "r²SCAN puts the magnetic metals Cr, Fe and Co too low in energy beside many of their compounds, so one that has been made can seem unstable, most of all where that element is among its competing phases.", "r²SCAN can give a metal moments that are too large, or that the real one lacks, and can choose the wrong order."], "caution": "Some of these results are doubtful; see the notes after them.", "values": {"anisotropy_constant_MJ_per_m3": 0.16, "anisotropy_energy_meV_per_magnetic_atom": 0.021, "easy_axis": "c", "direction_is_clear_of_the_k_point_error": false, "spin_magnetisation_T": 1.03, "orbital_moments_μB": {"spins along c": {"Zr1": -0.024, "Zr2": -0.018, "Zr3": -0.019, "Fe1": 0.039, "Fe2": 0.05, "Fe3": 0.047, "Fe4": 0.047}, "spins along a": {"Zr1": -0.026, "Zr2": -0.018, "Zr3": -0.018, "Fe1": 0.045, "Fe2": 0.05, "Fe3": 0.046, "Fe4": 0.047}}}, "structure": {"cell": {"a": 4.965, "c": 8.082}, "sites": [["Zr", "1a", 0, 0, 0], ["Zr", "1a", 0, 0, 0.385], ["Zr", "1b", "1/3", "2/3", 0.5224], ["Fe", "1c", "2/3", "1/3", 0.4451], ["Fe", "1c", "2/3", "1/3", 0.945], ["Fe", "3d", 0.4984, 0.5016, 0.1949], ["Fe", "3d", 0.833, 0.167, 0.6975], ["Ga", "1b", "1/3", "2/3", 0.8925]], "relaxed_in": "r²SCAN", "starting_structure": "a calculated one, made by putting other elements into a structure from the Materials Project or the Crystallography Open Database and relaxing it with the learned potential PET-OMat"}, "ground_state": {"method": "r²SCAN", "program": "dft", "energy_above_hull_meV_per_atom": 75, "magnetic_order": "ferrimagnetic"}, "notes_on_the_results": {"notes": ["Spin–orbit coupling is added to the collinear state by second variation. In r²SCAN the spin moments within atomic spheres are Zr1 −0.69, Zr2 −0.73, Zr3 −0.64, Fe1 2.50, Fe2 2.55, Fe3 2.49, Fe4 2.47, Ga −0.10 μB. The magnetic atoms are taken to be those of Fe1, Fe2, Fe3 and Fe4.", "The easy axis comes out as c. Spins at right angles to it, along a, cost 0.0214 meV per magnetic atom more, so K = 0.159 MJ/m³, to within about 0.126 from the k-points and how they are summed. K is too near its error, so which direction is easier isn't settled.", "In meV per magnetic atom, the energy along a less that along c is made of −0.0149 from spin–orbit coupling in second variation with smearing, +0.0340 from removing the smearing and +0.0023 from the dipolar fields between the atoms (without a sample's shape). Half the change in each element's spin–orbit energy is Zr −0.0067, Fe −0.0062, Ga −0.0015. That splits what two elements cause together equally between them, and would add up to the first part if second order were exact. The shares leave out what removing the smearing adds, so they are at best a rough guide to which element causes the anisotropy.", "Orbital moments are means over a site's atoms, projected on orthogonalised (Löwdin) atomic orbitals, in second variation, and positive where parallel to the atom's spin.", "The anisotropy field 2|K|/M would be 0.388 T and the hardness 0.43, but no field, magnetic hardness or energy product is given as a value, since K's sign isn't settled.", "The dipolar part is summed over the spin density of the run without spin–orbit coupling. It leaves out each atom's field on itself, taking an atom to be all the points that lie nearest to it. With touching spheres as the atoms, it would be +0.0027 meV per magnetic atom, in place of +0.0023.", "In its projected form, r²SCAN sees the spin density only along the direction that is being tested, so a tilt of the spins away from that direction has no exchange field. Symmetry lets the spins cant when they lie along some of these directions. The projected form leaves out the energy of that canting, which can exceed the whole anisotropy, and reverse its sign.", "The finest k-mesh has 7,776 points. The directions' energies are summed on it by tetrahedra, which have no smearing but converge more slowly with the k-mesh. The density, the spin and orbital moments and the elements' shares have a Gaussian smearing of 0.1 eV. The PAW data and the cutoff, of 561 eV, are the defaults of the DFT code.", "The remaining notes are on the crystal's structure and ground state.", "Another structure of this formula, one built by analogy with a form of Zr₃Fe₈Al, in space group R3m, lies 18 meV per atom below the crystal."]}, "run_times": {"this_property": ["r²SCAN single point (12 atoms, 288 k-points, spin-polarised): 53 s on 4 vCPUs (Intel Xeon).", "NumPy and SciPy, dipolar sum over the spin density: 8 s on 4 vCPUs (Intel Xeon).", "r²SCAN single point with force-theorem magnetic anisotropy, continued from the converged state, 2 runs (12 atoms, 288 k-points, spin-polarised): 16 min (2,304-point k-mesh for the non-self-consistent bands) and 39 min (7,776-point k-mesh for the non-self-consistent bands) on 4 vCPUs (Intel Xeon).", "Together these used 3.7 vCPU-hours."]}}